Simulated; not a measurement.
{"formula": "Sb2S3", "space_group": "Pnma", "property": "sound speeds, the Debye temperature, and rough estimates of the thermal conductivity", "method": {"name": "Christoffel's equation for sound, starting from the crystal as relaxed in r²SCAN+D3", "program": "dft", "run_in": "r²SCAN+D3", "by_quantity": ["Debye temperature, longitudinal speed of sound, transverse speed of sound: r²SCAN+D3, from the elastic constants"], "in_general": "The elastic constants, from strained cells in the ground state's own method, give the speeds and the Debye temperature. Cahill's model gives the conductivity of a glass, and Slack's formula a rough one for the crystal, with no scattering calculated and the anharmonicity guessed from Poisson's ratio. In our test on 51 measured crystals, with r²SCAN's elastic constants, Slack's was typically off by a factor of 2.6, either way. The ground state's own program gives the stresses. Our own scripts fit the elastic constants to them, and apply the published formulas."}, "notes": ["Its strongest bonds join up in one direction at most, so the forces between its chains, molecules, ions or lone atoms set most of its speeds. Vibrations, which are left out, would soften those forces."], "values": {"longitudinal_sound_speed_of_a_polycrystal_in_km/s": 3.32, "shear_sound_speed_of_a_polycrystal_in_km/s": 1.92, "Debye_mean_of_the_sound_speeds_in_km/s": 2.04, "highest_sound_speed_in_any_direction_in_km/s": 4.64, "lowest_sound_speed_in_any_direction_in_km/s": 1.39, "acoustic_impedance_of_a_polycrystal_in_MRayl": 15.2, "Debye_temperature_from_the_elastic_constants_in_K": 209, "least_lattice_thermal_conductivity_at_300_K_by_Cahill's_model_in_W/(m_K)": 0.45, "lattice_thermal_conductivity_at_300_K_by_Slack's_formula_in_W/(m_K)": 1.2}, "structure": {"cell": {"a": 11.465, "b": 3.837, "c": 11.204}, "sites": [["Sb", "4c", 0.029, 0.25, 0.1733], ["Sb", "4c", 0.3526, 0.25, 0.9651], ["S", "4c", 0.0497, 0.25, 0.6222], ["S", "4c", 0.2045, 0.25, 0.3092], ["S", "4c", 0.3761, 0.25, 0.5609]], "relaxed_in": "r²SCAN+D3", "starting_structure": "a measured one from the Crystallography Open Database"}, "notes_on_the_results": {"notes": ["Sound, from the elastic constants by the DFT code's r²SCAN+D3: in a polycrystal 3.32 km/s lengthwise and 1.92 in shear, from a bulk modulus of 28.1 GPa, a shear modulus of 16.9 GPa and a density of 4.58 g/cm³. Its acoustic impedance is 15.2 MRayl.", "The three waves' speeds in km/s are 2.68, 1.72 and 1.39 along a; 4.64, 2.65 and 1.39 along b; 3.13, 2.65 and 1.72 along c. Over all directions they range from 1.39 to 4.64.", "Debye temperature: 209 K, from a mean speed of 2.04 km/s, which is over the single crystal's directions and weights the slowest waves most.", "Cahill's model gives 0.45 W/(m K) at 300 K for the conductivity that its lattice would have as a glass, which is roughly the least that it could have.", "Slack's formula gives 1.2 W/(m K) at 300 K, for 20 atoms in the primitive cell and a Grüneisen parameter of 1.50, which is only guessed from Poisson's ratio, 0.25. No scattering of phonons was calculated."]}, "run_times": {"this_calculation": ["r²SCAN+D3 relaxation in a fixed cell for the elastic constants, 7 runs (20 atoms, 40 k-points): from 34 s (4 steps) to 3.9 min (6 steps) on 16 vCPUs, summing to 15 min."]}}